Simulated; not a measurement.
{"formula": "ZrCuAl2", "space_group": "R-3m", "property": "electric field gradients and quadrupole couplings", "method": {"name": "r²SCAN", "program": "dft", "known_error": "In our tests on 74 crystals, 83 quadrupole couplings of various elements lay typically 10% from the measured ones, and within 25% four times in five, though small ones can be far off."}, "notes": ["The gradients are for atoms at rest. Vzz is the tensor's principal value of largest size. A coupling is the size of eQVzz/h, for the isotope's tabulated quadrupole moment Q (Stone, IAEA, INDC(NDS)-0833, 2021). A site's number counts its element's sites in the structure's order."], "caution": "Some of these results are doubtful; see the notes after them.", "structure": {"cell": {"a": 5.28, "c": 23.873}, "sites": [["Zr", "3a", 0, 0, 0], ["Zr", "6c", 0, 0, 0.1412], ["Cu", "3b", 0, 0, 0.5], ["Cu", "6c", 0, 0, 0.3342], ["Al", "18h", 0.1651, 0.8349, 0.2498]], "relaxed_in": "r²SCAN", "starting_structure": "a calculated one from the Alexandria database"}, "values": {"sites": {"Zr1": {"Vzz_1e21_V_per_m2": -3.47, "asymmetry": 0.0, "isotope": "91Zr", "quadrupole_coupling_size_MHz": 14.8, "highest_NQR_line_MHz": 4.43}, "Zr2": {"Vzz_1e21_V_per_m2": 1.66, "asymmetry": 0.0, "isotope": "91Zr", "quadrupole_coupling_size_MHz": 7.08, "highest_NQR_line_MHz": 2.13}, "Cu1": {"Vzz_1e21_V_per_m2": 2.85, "asymmetry": 0.0, "Vzz_axis": "along c", "isotope": "63Cu", "quadrupole_coupling_size_MHz": 15.2, "highest_NQR_line_MHz": 7.58}, "Cu2": {"Vzz_1e21_V_per_m2": -0.92, "asymmetry": 0.0, "Vzz_axis": "along c", "isotope": "63Cu", "quadrupole_coupling_size_MHz": 4.92, "highest_NQR_line_MHz": 2.46}, "Al": {"Vzz_1e21_V_per_m2": 0.6, "asymmetry": 0.95, "isotope": "27Al", "quadrupole_coupling_size_MHz": 2.14, "highest_NQR_line_MHz": 0.572}}}, "ground_state": {"method": "r²SCAN", "program": "dft", "energy_above_hull_meV_per_atom": 0, "magnetic_order": "none"}, "notes_on_the_results": {"notes": ["By Löwdin's projections, Cu1's d orbitals hold 9.68 electrons, and dxy + dx²−y² − (dxz + dyz)/2 − dz² is +0.01, with z along the axis of Vzz; Cu2's d orbitals hold 9.71 electrons, and dxy + dx²−y² − (dxz + dyz)/2 − dz² is +0.03, with z along the axis of Vzz. These counts move charge from anions to cations, so they compare only between sites with like neighbours, and to about 0.03 electron. A positive imbalance makes Vzz more positive, but uneven p orbitals, which aren't counted, often outweigh it.", "At Zr1, Zr2 and Al, a coarser mesh of k-points may change the gradient by up to a quarter, or by 0.04 × 10²¹ V/m² where it is small.", "Where the asymmetry is near 1, Vzz's sign and axis say little."]}, "run_times": {"this_property": ["r²SCAN single point with electric field gradients (12 atoms, 1,323 k-points): 11 s on 16 vCPUs (AMD EPYC).", "r²SCAN single point with electric field gradients (12 atoms, 500 k-points): 18 s on 4 vCPUs (AMD EPYC).", "r²SCAN single point (12 atoms, 500 k-points): 21 s on 4 vCPUs (AMD EPYC).", "Together these used 5.5 vCPU-minutes."]}}